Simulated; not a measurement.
{"formula": "FeP3O11", "space_group": "C2/c", "property": "refractive index and optical absorption", "method": {"name": "r²SCAN+U by independent particles, moved to HSE06's gap, without excitons, local fields, phonons or spin–orbit coupling", "program": "dft", "known_error": "We have no test on magnets, and in our tests on 54 other crystals with direct gaps over 1.2 eV, it missed the refractive index measured below the gap by 3% on average."}, "notes": ["In a magnet one shift for all transitions is crude, and those within an ion's own shell, which colour many such crystals, are missing.", "Local fields, which are strong in an O–O pair, would lower the index most along its bond, and can halve the birefringence.", "The onsets share the error of HSE06's gap. In our tests on 44 magnetic insulators of 3d metals, HSE06 missed the measured gap, mostly an edge of absorption, by 0.7 eV on average, and was usually too wide.", "Coordinates of k are in the reciprocal axes of the conventional cell.", "The remaining notes are on the crystal's structure and ground state.", "In our tests on oxides, the gap in r²SCAN with a U missed measured ones by 0.5 eV on average, and was about as often too wide as too narrow.", "r²SCAN+U can choose the wrong magnetic order, or give one to a crystal that really has none."], "values": {"refractive_index_at_long_wavelengths": 1.63, "electronic_permittivity": 2.66, "refractive_index_at_589_nm": 1.65, "refractive_index_at_589_nm_by_polarisation": {"at 32° from c": 1.6, "along b": 1.64, "at 51° from a": 1.72}, "birefringence_at_long_wavelengths": 0.114, "birefringence_at_589_nm": 0.12, "abbe_number": 36, "onset_of_direct_absorption_at_1_per_μm_eV": 4.05, "onset_above_band_gap_eV": 0.01, "onset_of_direct_absorption_at_10_per_μm_eV": 4.87, "direct_absorption_at_589_nm_per_μm": 0, "efficiency_of_an_ideal_solar_cell_0.5_μm_thick_by_direct_absorption_percent": 0.0}, "structure": {"cell": {"a": 12.138, "b": 7.691, "c": 9.077, "beta": 108.86}, "sites": [["Fe", "4c", 0.25, 0.25, 0], ["P", "4e", 0, 0.6806, 0.25], ["P", "8f", 0.1651, 0.4097, 0.2941], ["O", "4e", 0, 0.1815, 0.25], ["O", "8f", 0.0775, 0.4506, 0.686], ["O", "8f", 0.0781, 0.2224, 0.8858], ["O", "8f", 0.083, 0.29, 0.3632], ["O", "8f", 0.2179, 0.3085, 0.1955], ["O", "8f", 0.241, 0.5023, 0.9379]], "relaxed_in": "r²SCAN+U (U = 2.5 eV on Fe)", "starting_structure": "a calculated one from the Alexandria database"}, "ground_state": {"method": "r²SCAN+U", "program": "dft", "energy_above_hull_meV_per_atom": 129, "magnetic_order": "antiferromagnetic"}, "notes_on_the_results": {"notes": ["Every transition is moved up by 1.37 eV, which makes the least direct gap 4.05 eV, as in HSE06. That is also its band gap.", "The transition across r²SCAN+U's least direct gap, at the zone-boundary point k = (0.5, 0.5, −0.5), is forbidden or nearly so: its Kane energy 2|p|²/m is under 0.01 eV. No transition at that point up to 3.0 eV higher has a mean Kane energy of 1 eV.", "The polarisations' onsets lie close together: their spread, from where one reaches 1 per μm to where all do, is 0.04 eV.", "Up to 11 eV, the mean ε₂, smoothed, has 5 peaks, of which the lowest in energy and the most prominent are 1.2 at 5.0 eV, 1.2 at 5.8 eV, 1.0 at 7.4 eV and 1.1 at 8.3 eV."]}, "run_times": {"this_property": ["HSE06 single point with band energies (30 atoms, 18 k-points, bands at 5 k-points, spin-polarised): 72 s on 16 vCPUs (AMD EPYC).", "r²SCAN+U single point with independent-particle optics, 2 runs (30 atoms, 108 k-points, spin-polarised): 76 s (1 k-point for the optics, 57 empty bands) and 52 min (97 empty bands) on 16 vCPUs (AMD EPYC).", "Together these used 14 vCPU-hours."]}}